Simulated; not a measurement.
{"formula": "VNiZn2", "space_group": "P4/mmm", "property": "orbital make-up of the electronic states", "method": {"name": "r²SCAN, with Löwdin's projections of the states", "program": "our DFT code", "known_error": "In our tests on 61 crystals, our DFT code and VASP agreed within 0.05 eV on a centre and 1 point on a share nine times in ten, but another choice of orbitals often changes a share by 10 to 60% of itself, and typically moves a centre by 0.1 eV, or by 0.3 for an early metal's d and 0.7 for a metal's p."}, "notes": ["Our DFT code projects the states on free atoms' orbitals, made orthogonal by Löwdin's method, and our own script averages over energy, so counts and shares are approximate.", "A shell's centre is the mean energy of the middle 80% of its filled states, over all its element's atoms, and its marks are the means around their 10% and 90% points. Its count includes its share of the bonds, so a formally empty shell has one too.", "In our tests against measurement (in arXiv:1505.05245 and arXiv:2007.11150), r²SCAN put the d states of Zn and Cd 1.6 to 3.2 eV too high.", "Energies are from the Fermi level, and states are counted down to −12 eV, or −17 for V 3d and Zn 3d. A shell may have gaps between its marks, so its centre is a mean and needn't be a level. Weight in a distant band can pull a mark far out, and the centre too.", "Densities of states are of both spins, and are converged to about 5%, except beside narrow peaks and in dips. Those at the Fermi level are averaged over about 0.1 eV, so beside a steep edge they take in its tail.", "The rest of the states lies in shells that aren't named, such as most elements' outer s, or in no orbital, as between the atoms. Most metals' empty p shells aren't projected on, so their neighbours' counts and shares take in part of that weight."], "caution": "The crystal's structure or ground state is in some doubt; see the notes after the results.", "values": {"filled_shells": {"V 3d": {"electrons_per_atom": 4.2, "centre_eV": -1.43, "lower_mark_eV": -3.6, "upper_mark_eV": -0.3}, "Ni 3d": {"electrons_per_atom": 9.1, "centre_eV": -1.67, "lower_mark_eV": -3.2, "upper_mark_eV": -0.7}, "Zn 3d": {"electrons_per_atom": 10.0, "centre_eV": -7.34, "lower_mark_eV": -7.8, "upper_mark_eV": -6.8}}, "states_at_the_fermi_level_per_eV_per_atom": 0.25, "mean_states_per_eV_per_atom_in_ranges_from_the_fermi_level": {"−1.5 to 0 eV": 1.25, "−0.3 to 0 eV": 0.58, "0 to 0.3 eV": 0.28, "0 to 1.5 eV": 0.43}, "shares_at_the_fermi_level_percent": {"V 3d": 42, "Ni 3d": 31, "Zn 3d": 1, "the rest": 27}, "states_at_the_fermi_level_per_eV_per_atom_of_its_element": {"V 3d": 0.42, "Ni 3d": 0.31, "Zn 3d": 0.006}}, "structure": {"cell": {"a": 2.656, "c": 7.259}, "sites": [["V", "1a", 0, 0, 0], ["Ni", "1b", 0, 0, 0.5], ["Zn", "2h", 0.5, 0.5, 0.274]], "relaxed_in": "r²SCAN", "starting_structure": "a calculated one from the Alexandria database"}, "ground_state": {"method": "r²SCAN", "program": "our DFT code", "energy_above_hull_meV_per_atom": 23, "magnetic_order": "antiferromagnetic"}, "notes_on_the_results": {"notes": ["Within 1.5 eV of the Fermi level the density of states, per eV and atom and averaged over about 0.1 eV, is highest (2.20) at −1.15 eV. It stays above half of that from −2.33 to −0.83 eV, which reaches beyond those 1.5 eV. Within 1.5 eV of the Fermi level it is lowest (0.24) at +0.05 eV.", "The remaining notes are on the crystal's structure and ground state.", "Only some starts reach its moments, and DFT often gives such a metal moments that the real one lacks, so this one's may not be real."]}, "run_times": {"this_property": ["Our DFT code, r²SCAN single point with density of states (8 atoms, 10×10×10 k-mesh, 18×18×18 k-mesh for the density of states, spin-polarised): 39 s on 16 vCPUs (Intel Xeon)."]}}